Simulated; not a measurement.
{"material": "amorphous SiO₂/largely crystalline HfO₂ with an oxide layer of Yb", "family": "dipole layers between amorphous silica and largely crystalline hafnia", "design": {"dopant": "Yb", "codopant": null, "share": 50}, "added_cations_1e14_per_cm2": {"Yb": 7.26}, "method": "Learned potentials made this structure. NEP89 quenched the two films, and PET-MAD relaxed them, and then, with every mass set to 25 u, melted the middle of the stack at 5000 K, held it at 3200 K for 4.5 ps, cooled it to 1400 K in 9 ps and then to 100 K, and relaxed it. r²SCAN in VASP at 420 eV (PAW, Γ point, dipole correction) then relaxed it for up to 12 steps, towards 0.12 eV/Å. Atoms tagged 0 stayed where the potentials put them, and those tagged 2 moved as one body. A threshold shift is the vacuum step of a blank, which is the same stack with a layer of HfO₂, less this stack's. The learned potential is poor for open 4f shells, so it melted Lu in place of Yb, and only the DFT relaxation tells the two apart. There Yb is trivalent, with its 4f electrons held in the core, so their levels are left out of the gap. Our DFT code has no PAW file of Eu, Gd or Yb with 4f in the core, so VASP calculated these cells. The undoped ones are our DFT code's.", "check_against_measurements": "This method missed its check: for six elements, differences between mean shifts were 0.32 V off, where 0.25 was allowed and predicting no change gives 0.44. That supports a large change's direction, and not its size. The other quantities are unchecked. No measured shift was compared for Yb.", "limits": "There is no silicon channel, gate metal or fixed charge, and the layer was put at the interface by hand. The potentials have no explicit long-range electrostatics. PET-MAD's energies favour large dipoles more than r²SCAN's do, so it probably exaggerates differences between layers. The slab's free faces can set its gap. The melt's height is fixed by an assumed volume for each oxide, which the added thickness mostly repeats.", "note": "This is one small glass. Its step scatters from glass to glass by 0.6 to 1.2 V, depending on the layer, so only the mean of many is a prediction. A state's shares are of its weight inside VASP's PAW spheres, and another division would give other shares.", "zero_of_the_shifts": "The blank only adds HfO₂ to HfO₂, which should shift nothing, yet its vacuum step lies 0.26 ± 0.05 V from that of the stack with no layer, for an unknown cause. So the zero of these shifts is unsure by about that much, and those from the blank were mostly more negative than the measured ones.", "threshold_shift_of_all_cells_V": {"mean": -0.272, "standard_error": 0.088, "cells": 127, "mean_from_the_stack_with_no_layer": -0.004}, "r2SCAN": {"vacuum_step_hafnia_less_silica_eV": -0.358, "slab_gap_eV": 4.029, "highest_filled_state_shares": {"O": 0.89, "Si": 0.0, "Hf": 0.06, "Yb": 0.04}, "lowest_empty_state_shares": {"O": 0.47, "Si": 0.4, "Hf": 0.0, "Yb": 0.12}, "threshold_shift_V": -1.433, "largest_force_left_eV_per_angstrom": 0.182, "dopants": {"Yb": {"effective_coordination_number": 5.09, "oxygen_bond_angstrom": 2.199, "share_of_its_oxygens_on_Si": 0.46, "share_of_its_oxygens_on_Hf": 0.54}}, "Si_O_Si_bridges": 43, "oxygens_on_one_Si": 11, "O_O_bonds": 0}, "structure_from_the_learned_potentials": {"cell_angstrom": [10.5, 10.5, 29.0], "elements": "O O Si O Si O Si O O O O Si O Si O O Si O O O O O O Si O O O O Si O O O Si Si Si O O Si O O Si O Si O O Si Si O O Si O Si Si O Si Si O O O O O O O O O O O Si O O Si Si Hf O O Hf O Hf Hf O O O O O O Hf O Hf O O O O O Hf Hf O Hf Hf O O Hf Hf O O Hf Hf Hf O O Hf O Hf O O O O O O Hf Hf O O O Hf O Hf O O O O O O O O O O O O Hf O O O Hf Hf O O O O O Yb O Yb Yb Yb O O O Yb Yb Yb Yb O O O", "tags": "11100011000100101010111111001111011110100100110001010000101110011011010122222211221222221121222212211121121121211122221212121121112111112112112111111111111111111111", "positions_angstrom": [[7.068, 2.642, 10.274], [3.583, 6.217, 9.72], [9.566, 5.148, 12.097], [10.055, 2.446, 8.939], [4.059, 4.326, 5.988], [10.076, 6.903, 7.78], [3.767, 7.996, 9.702], [6.043, 0.008, 11.076], [9.13, 8.247, 5.902], [6.52, 6.773, 7.743], [8.006, 0.011, 5.834], [5.287, 9.207, 11.894], [5.602, 4.932, 5.923], [1.937, 6.441, 5.681], [1.773, 7.711, 9.64], [5.473, 0.71, 6.571], [4.364, 3.689, 13.142], [7.048, 4.171, 7.975], [4.812, 3.979, 9.583], [9.766, 10.467, 7.687], [8.675, 0.584, 10.222], [6.582, 8.245, 12.227], [3.817, 9.523, 8.968], [3.926, 0.65, 9.141], [5.316, 1.567, 8.999], [0.43, 5.679, 12.828], [3.003, 5.303, 5.143], [2.064, 6.485, 7.306], [7.234, 1.142, 10.919], [5.955, 3.468, 12.698], [1.976, 4.001, 9.543], [5.433, 7.873, 9.633], [3.913, 1.186, 6.415], [8.115, 7.973, 11.569], [6.083, 3.101, 9.055], [4.708, 9.768, 13.305], [3.888, 8.402, 11.338], [9.46, 9.825, 6.197], [7.826, 1.531, 12.404], [7.665, 1.368, 8.028], [1.809, 9.397, 5.938], [7.973, 7.998, 9.913], [6.841, 5.403, 6.92], [6.835, 9.361, 7.947], [9.065, 9.104, 12.214], [0.536, 3.3, 10.017], [6.793, 7.977, 8.802], [0.389, 10.054, 5.413], [3.007, 0.001, 5.705], [2.375, 1.524, 11.794], [3.948, 2.685, 5.696], [3.44, 4.712, 9.07], [1.074, 7.456, 8.141], [0.328, 6.162, 5.376], [9.141, 1.09, 8.703], [9.542, 6.713, 6.254], [0.689, 4.853, 16.129], [3.537, 4.511, 7.469], [3.142, 0.958, 10.501], [3.399, 2.5, 12.51], [10.102, 4.446, 10.683], [3.166, 1.264, 7.86], [1.465, 8.93, 7.501], [0.926, 2.186, 11.195], [10.006, 1.414, 14.29], [2.218, 7.992, 5.176], [10.246, 2.276, 16.896], [7.423, 2.975, 13.244], [8.254, 5.712, 6.14], [1.724, 0.369, 12.729], [6.946, 0.243, 7.077], [0.484, 1.634, 15.557], [9.809, 8.789, 23.42], [2.805, 2.292, 21.851], [8.054, 4.696, 23.847], [8.058, 0.882, 22.332], [9.803, 2.294, 21.848], [4.556, 0.882, 22.335], [2.683, 4.084, 16.092], [6.049, 6.615, 18.039], [2.806, 7.539, 21.835], [1.057, 9.934, 23.852], [3.26, 1.464, 17.858], [8.06, 9.938, 23.853], [9.807, 5.012, 22.032], [6.308, 8.79, 23.424], [6.306, 10.266, 22.042], [1.059, 6.127, 22.315], [4.573, 6.547, 20.213], [7.998, 1.143, 20.002], [4.554, 9.937, 23.857], [3.172, 9.31, 19.066], [9.812, 7.54, 21.832], [2.808, 3.545, 23.433], [6.306, 3.548, 23.428], [8.055, 2.252, 23.804], [2.935, 2.399, 19.577], [9.805, 3.546, 23.43], [9.808, 10.266, 22.036], [3.199, 6.592, 18.088], [7.671, 10.172, 18.241], [4.578, 5.073, 18.683], [4.558, 2.25, 23.808], [1.984, 8.224, 16.094], [9.56, 4.281, 17.099], [1.057, 0.881, 22.33], [9.879, 1.738, 19.277], [0.699, 8.282, 18.835], [1.057, 7.491, 23.791], [0.386, 9.067, 17.001], [1.057, 4.69, 23.848], [9.779, 6.976, 19.63], [1.063, 6.21, 20.243], [4.417, 9.552, 16.139], [6.307, 5.013, 22.027], [8.06, 7.497, 23.786], [6.302, 2.292, 21.848], [2.809, 5.01, 22.034], [2.554, 7.564, 19.643], [8.058, 6.13, 22.313], [1.074, 0.108, 15.844], [4.558, 4.694, 23.849], [6.3, 3.819, 18.367], [2.807, 8.788, 23.423], [2.033, 7.938, 13.452], [6.453, 7.525, 19.736], [1.053, 2.247, 23.805], [4.573, 1.09, 20.095], [7.524, 9.419, 16.458], [6.23, 1.185, 17.906], [6.309, 7.543, 21.834], [7.969, 6.238, 20.277], [2.746, 3.963, 18.263], [1.157, 1.446, 20.076], [7.3, 2.522, 14.754], [9.469, 6.102, 17.928], [4.56, 7.496, 23.786], [7.908, 4.887, 16.156], [6.17, 2.348, 19.684], [2.807, 10.264, 22.039], [8.276, 8.315, 18.892], [4.531, 3.614, 20.121], [4.557, 6.129, 22.313], [4.413, 10.408, 18.065], [4.35, 3.454, 14.754], [1.807, 2.501, 15.231], [9.377, 3.556, 18.965], [5.961, 9.36, 19.094], [9.787, 7.87, 15.9], [4.073, 7.063, 16.205], [6.063, 7.363, 15.3], [9.984, 0.507, 12.474], [2.648, 9.682, 14.441], [7.776, 7.051, 16.682], [3.75, 5.057, 12.554], [9.676, 0.053, 18.107], [8.635, 4.027, 12.86], [6.152, 9.322, 14.902], [2.405, 6.512, 11.985], [0.869, 6.674, 14.864], [6.191, 3.561, 16.198], [2.792, 5.802, 15.084], [8.609, 6.448, 11.863], [4.589, 4.922, 16.673]]}, "structure_after_r2SCAN": {"cell_angstrom": [10.5, 10.5, 29.0], "elements": "O O Si O Si O Si O O O O Si O Si O O Si O O O O O O Si O O O O Si O O O Si Si Si O O Si O O Si O Si O O Si Si O O Si O Si Si O Si Si O O O O O O O O O O O Si O O Si Si Hf O O Hf O Hf Hf O O O O O O Hf O Hf O O O O O Hf Hf O Hf Hf O O Hf Hf O O Hf Hf Hf O O Hf O Hf O O O O O O Hf Hf O O O Hf O Hf O O O O O O O O O O O O Hf O O O Hf Hf O O O O O Yb O Yb Yb Yb O O O Yb Yb Yb Yb O O O", "tags": "11100011000100101010111111001111011110100100110001010000101110011011010122222211221222221121222212211121121121211122221212121121112111112112112111111111111111111111", "positions_angstrom": [[7.091, 2.624, 10.236], [3.606, 6.245, 9.624], [9.567, 5.136, 12.082], [10.055, 2.446, 8.939], [4.059, 4.326, 5.988], [10.076, 6.903, 7.78], [3.765, 7.981, 9.67], [6.05, -0.014, 10.974], [9.13, 8.247, 5.902], [6.52, 6.773, 7.743], [8.006, 0.011, 5.834], [5.282, 9.194, 11.8], [5.602, 4.932, 5.923], [1.937, 6.441, 5.681], [1.756, 7.696, 9.639], [5.473, 0.71, 6.571], [4.396, 3.683, 13.003], [7.048, 4.171, 7.975], [4.823, 3.994, 9.58], [9.766, 10.467, 7.687], [8.692, 0.555, 10.203], [6.594, 8.265, 12.196], [3.828, 9.491, 8.899], [3.939, 0.621, 9.117], [5.303, 1.585, 8.978], [0.418, 5.691, 12.816], [3.003, 5.303, 5.143], [2.064, 6.485, 7.306], [7.24, 1.119, 10.873], [5.992, 3.46, 12.59], [1.978, 4.019, 9.523], [5.455, 7.9, 9.67], [3.913, 1.186, 6.415], [8.12, 7.952, 11.543], [6.083, 3.109, 9.052], [4.709, 9.808, 13.189], [3.867, 8.381, 11.302], [9.46, 9.825, 6.197], [7.827, 1.487, 12.355], [7.665, 1.368, 8.028], [1.809, 9.397, 5.938], [7.989, 7.988, 9.89], [6.841, 5.403, 6.92], [6.835, 9.361, 7.947], [9.08, 9.079, 12.17], [0.546, 3.308, 10.0], [6.793, 7.977, 8.802], [0.389, 10.054, 5.413], [3.007, 0.001, 5.705], [2.392, 1.5, 11.742], [3.948, 2.685, 5.696], [3.447, 4.716, 9.067], [1.074, 7.456, 8.141], [0.328, 6.162, 5.376], [9.141, 1.09, 8.703], [9.542, 6.713, 6.254], [0.736, 4.903, 15.999], [3.537, 4.511, 7.469], [3.132, 0.867, 10.466], [3.457, 2.475, 12.384], [10.114, 4.449, 10.668], [3.166, 1.264, 7.86], [1.465, 8.93, 7.501], [0.957, 2.177, 11.143], [10.003, 1.471, 14.136], [2.218, 7.992, 5.176], [10.256, 2.328, 16.717], [7.437, 2.936, 13.175], [8.254, 5.712, 6.14], [1.733, 0.366, 12.683], [6.946, 0.243, 7.077], [0.5, 1.695, 15.389], [9.777, 8.758, 23.186], [2.773, 2.26, 21.617], [8.022, 4.664, 23.612], [8.026, 0.85, 22.097], [9.771, 2.262, 21.614], [4.524, 0.85, 22.1], [2.694, 4.148, 15.895], [5.985, 6.671, 17.812], [2.774, 7.508, 21.6], [1.025, 9.902, 23.618], [3.172, 1.332, 17.684], [8.028, 9.906, 23.618], [9.775, 4.981, 21.798], [6.276, 8.759, 23.19], [6.274, 10.235, 21.808], [1.027, 6.096, 22.08], [4.562, 6.504, 20.0], [7.956, 1.146, 19.816], [4.522, 9.906, 23.623], [3.276, 9.182, 18.836], [9.78, 7.508, 21.598], [2.776, 3.514, 23.198], [6.274, 3.517, 23.194], [8.023, 2.22, 23.57], [2.91, 2.336, 19.359], [9.773, 3.514, 23.196], [9.776, 10.235, 21.802], [3.129, 6.49, 17.902], [7.682, 10.193, 18.058], [4.541, 5.034, 18.506], [4.526, 2.218, 23.574], [2.015, 8.291, 16.015], [9.6, 4.31, 16.949], [1.025, 0.849, 22.096], [9.841, 1.776, 19.184], [0.702, 8.326, 18.711], [1.025, 7.46, 23.556], [0.416, 9.166, 16.896], [1.025, 4.658, 23.614], [9.764, 7.011, 19.438], [1.019, 6.182, 20.023], [4.458, 9.541, 15.973], [6.275, 4.982, 21.792], [8.028, 7.466, 23.552], [6.27, 2.261, 21.613], [2.777, 4.978, 21.8], [2.528, 7.51, 19.433], [8.026, 6.099, 22.078], [1.071, 0.165, 15.694], [4.526, 4.663, 23.614], [6.292, 3.835, 18.21], [2.775, 8.757, 23.188], [1.98, 8.013, 13.375], [6.424, 7.531, 19.518], [1.021, 2.215, 23.571], [4.55, 1.056, 19.879], [7.557, 9.464, 16.276], [6.217, 1.193, 17.721], [6.277, 7.511, 21.6], [7.942, 6.263, 20.053], [2.774, 3.88, 18.024], [1.138, 1.412, 19.885], [7.259, 2.45, 14.668], [9.495, 6.123, 17.747], [4.528, 7.465, 23.552], [7.946, 4.908, 16.004], [6.138, 2.336, 19.487], [2.775, 10.233, 21.804], [8.254, 8.308, 18.648], [4.492, 3.561, 19.91], [4.525, 6.097, 22.079], [4.442, 10.386, 17.887], [4.36, 3.465, 14.612], [1.82, 2.562, 15.046], [9.392, 3.583, 18.809], [6.001, 9.388, 18.929], [9.819, 7.966, 15.821], [4.142, 7.088, 16.108], [6.111, 7.375, 15.152], [10.016, 0.476, 12.393], [2.671, 9.716, 14.395], [7.812, 7.088, 16.534], [3.774, 5.032, 12.384], [9.677, 0.102, 17.982], [8.647, 3.997, 12.819], [6.197, 9.335, 14.731], [2.396, 6.534, 12.0], [0.884, 6.754, 14.827], [6.22, 3.632, 16.049], [2.835, 5.887, 14.895], [8.594, 6.425, 11.844], [4.596, 4.939, 16.497]]}, "run_times": ["melt and quench of 2 cells with the learned potential PET-MAD, 64 runs (164 atoms): 2,050 to 5,884 s each on 4 vCPUs (AMD EPYC, Intel Xeon).", "r²SCAN relaxation in VASP, 128 runs (164 atoms): 921 to 14,231 s each on 16 vCPUs (AMD EPYC, Intel Xeon).", "HSE06 single point in VASP, 4 runs (164 atoms): 1,206 to 1,840 s each on 16 vCPUs (AMD EPYC)."]}